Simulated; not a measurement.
{"formula": "YAgS2", "space_group": "Pnma", "property": "band gap under pressure", "method": {"name": "r²SCAN, from cells of slightly less and more volume with the shape and atoms relaxed, at 0 K", "program": "dft", "known_error": "In our tests of r²SCAN on nine mostly stiff crystals without moments, the gap's dE/d ln V was on average 1.0 eV from the measured one and its dE/dP 7 meV per GPa, though a soft crystal's error per GPa can be many times that."}, "notes": ["The remaining notes are on the crystal's structure and ground state.", "r²SCAN puts Cu's and Ag's filled d levels too high, so such a compound's gap is typically 0.6 to 1.1 eV too narrow, and can close."], "structure": {"cell": {"a": 7.06, "b": 3.761, "c": 12.424}, "sites": [["Ag", "4c", 0.0919, 0.25, 0.0738], ["Y", "4c", 0.3748, 0.25, 0.8487], ["S", "4c", 0.1898, 0.25, 0.5075], ["S", "4c", 0.3934, 0.25, 0.2584]], "relaxed_in": "r²SCAN", "starting_structure": "a calculated one from the Alexandria database"}, "values": {"gap_slope_with_pressure_meV_per_GPa": -43.1, "gap_slope_with_log_volume_eV": 3.34, "least_direct_gap_slope_with_log_volume_eV": 3.73, "hydrostatic_bulk_modulus_GPa": 77.5}, "ground_state": {"method": "r²SCAN", "program": "dft", "energy_above_hull_meV_per_atom": 44, "band_gap_eV": 1.29, "magnetic_order": "none"}, "notes_on_the_results": {"notes": ["With 2% less and more volume (steps of 0.02 in ln V), and the shape and atoms relaxed, the pressure changes by +1.62 and −1.48 GPa, which is a bulk modulus of 77.5 GPa. Each 1% of volume changes a by 0.34%, b by 0.28% and c by 0.39%.", "The r²SCAN gap changes by −66 meV when squeezed and by +67 meV when stretched, so dE/d ln V is 3.34 eV and dE/dP is −43.1 meV per GPa.", "The least direct gap changes by −74 meV when squeezed and by +75 meV when stretched, so its dE/d ln V is 3.73 eV and its dE/dP is −48.1 meV per GPa.", "The remaining notes are on the crystal's structure and ground state.", "The crystal lies 44 meV per atom above another structure of this formula, one built by analogy with a form of YCuS₂, in space group Pnma too but with its atoms arranged differently."]}, "run_times": {"this_property": ["r²SCAN relaxation in a fixed cell, 6 runs (16 atoms, 112 k-points): from 16 s (2 steps) to 30 s (4 steps) on 16 vCPUs, summing to 2.3 min.", "r²SCAN single point with band energies, 3 runs (16 atoms, bands at 40 k-points): from 5 s to 16 s (both of those: 30 k-points) on 16 vCPUs, summing to 32 s.", "Together these used 45 vCPU-minutes."]}}